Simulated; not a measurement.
{"property": "core-level binding energies and their shifts (XPS)", "surface": "amorphous SiO₂ with 4.1 OH per nm²", "species": "What this step leaves on the surface.", "step": "First ligand exchange, on amorphous SiO₂ with 4.1 OH per nm²: HfCl₄ binds at O–H and loses Cl as HCl", "equation": "O–H* + HfCl₄ → O–HfCl₃* + HCl", "notation": "A star marks what is bound to the surface.", "molecules": ["HfCl₄, hafnium tetrachloride", "HCl, hydrogen chloride"], "structure_from": "r²SCAN+rVV10 in our DFT code relaxed it, after a search with a learned potential. In that functional the step's energy is -0.57 eV, where a negative one is downhill. That doesn't show that the step occurs, and the product may have lower forms.", "series": ["Core levels after a step on several surfaces: HfCl₄ binds at X–H and loses Cl as HCl, changing the surface", "Core levels after a step on amorphous SiO₂ with 4.1 OH per nm²: MCl₄ binds at O–H and loses Cl as HCl, changing the central atom M", "Core levels after a step on amorphous SiO₂ with 4.1 OH per nm²: HfL₄ binds at O–H and loses L as HL, changing the ligand L", "Core levels after a step on amorphous SiO₂ with 4.1 OH per nm²: HfCl₄ loses one Cl after another, the first as it arrives from the gas, changing the number of ligands already lost"], "slab": "The slab was cut from a glass that the learned potential PET-MAD-S 1.6 quenched from the melt, and that r²SCAN+rVV10 relaxed to zero stress. Its lower part is held, and the cut bonds there are capped with H or OH. That potential chose which silanols to condense, and annealed the top, and r²SCAN+rVV10 then chose among several forms. Here its cell has 60 O, 29 Si, 11 H, Hf and 3 Cl in all, on 1.45 nm², which makes 0.69 of the added species per nm². This is one patch of 1.5 nm² of one glass, whose sites differ from each other and from other patches'. It has strained small rings, and hollows about 5 Å deep. The clean face is metastable, as a rearranged form of a slab of 101 atoms lies about 1.6 eV lower in r²SCAN+rVV10.", "definition": "A binding energy is the energy that takes one electron out of that atom's core shell, with the other electrons relaxed and the nuclei held, as in the main line of an X-ray photoelectron spectrum (XPS). It counts from the clean face's vacuum level, with the substrate's own lines held where they are on the clean face, as spectra are aligned in practice. A measured spectrum counts from the sample's Fermi level, and so lies several eV lower, so it's the distances between the lines here, the substrate's included, that compare with one. A shift is this line less the other, so that a positive one is a higher binding energy. Its initial-state part is the change in the depth of the shell's Kohn–Sham level without a hole, and its final-state part is the rest, which is negative where the hole is better screened. Satellites, multiplets and vibrations are left out.", "method": "Plane-wave PAW DFT in VASP 6.6.1, in r²SCAN, HSE06 and PBEsol, all on that one structure, with a cutoff of 450 eV, real-space projectors, Gaussian smearing of 0.05 eV, the Γ point, and the Coulomb kernel cut off across the vacuum. The PAW files are O, Si_GW, H, Hf_sv_GW and Cl_GW. Each energy is the difference of two self-consistent total energies, with and without the hole (ΔSCF). The hole is spherical and has no spin, and the rest of the core is frozen. The runs have no spin. The electron leaves the slab. Our own classical correction turns the thin slab, with a hole in every cell, into a thick solid with one hole. It treats the hole as a charge in a layered dielectric (after Komsa and Pasquarello, Phys. Rev. Lett. 110, 095505, 2013), whose permittivity is the slab's own answer to a field in r²SCAN. With a hole the bands' fillings are held, with few or no empty bands, so VASP's warnings of too few bands and of their order are expected. The energy is minimised until a step gains under 3 meV, or for at most 16 steps (twice, if those still gain over 30), in PBEsol from the ground state's orbitals, and then in each other functional from the last one's. That aims at the state which grows out of the ground state, though where the hole pulls an empty level down, electrons can drift into it. Charges are Bader's, from critic2, and count the hole's own. They're only a rough guide to a shift, since a hole makes its atom's basin swell, and the border between two atoms of one element moves easily. So a species' gain of Bader electrons overstates what the hole draws from the slab, most of all where its atom is bonded to the surface. A bond here is a distance within about 0.4 Å of the sum of two covalent radii.", "scale": "The calculation gives only differences, so each functional is made to match one measured line of each element, which no shift depends on: Hf 4f7/2 at 14.2 eV from the Fermi level in hafnium (as given by the X-Ray Data Booklet), with HSE06 made to match r²SCAN on HfCl4 gas instead; Cl 2p3/2 at 207.39 eV in HCl gas (as given by Beach, 1985); O 1s at 539.9 eV in H2O gas (as given by Ozaki et al., 2016); Si 2p3/2 at 107.1 eV in SiH4 gas (our estimate from the 107.3 eV that Ozaki et al., 2016 give for Si 2p, which we take for the doublet's centre). ", "known_errors": "Our lab check was on OH, water and small molecules on oxides, half of them on TiO₂. r²SCAN missed 14 measured shifts between two lines of one element in one sample by 0.30 eV on average, or 11% of their mean size (HSE06 by 0.31 eV and PBEsol by 0.29 eV), and by 1.1 at most, and had the right sign in 14 of the 14 of 0.2 eV or more. It missed 4 distances between lines of unlike elements by 0.34 eV on average, or 0.16% (HSE06 by 0.26 eV and PBEsol by 0.53 eV), and by 0.5 at most. That met our own marks. It had no case like this one, with such a species on this sort of substrate, so these values' errors may be larger. A transition metal's own line in a compound is less sure: r²SCAN missed 6 measured shifts of Ti, Cr, Fe and Co between gases by 0.45 eV on average, or 18% (HSE06 by 0.30 eV). The scale of Hf is set in a metallic crystal, and carries over to other materials less well. On such scales r²SCAN's binding energies of gases were off from measurements by -0.1 to +0.1 eV for Sn, -1.2 to -0.3 eV for Ti, -1.1 to -0.3 eV for Cr, +0.3 to +0.4 eV for Fe and +0.2 to +0.9 eV for Co (at most 0.3%), and no other element was tested. A distance between such a line and another element's has that error too, and shifts between like compounds should be surer. On the molecules by which we chose the PAW files, r²SCAN's shifts differed on average from those of all-electron PySCF, whose whole core relaxes, by 0.04 eV for Hf (2%; 3 molecules; 0.25 eV in the final-state part alone), 0.09 eV for Cl (3%; 7 molecules; 0.03 eV in the final-state part alone), 0.03 eV for O (2%; 8 molecules; 0.05 eV in the final-state part alone) and 0.18 eV for Si (7%; 6 molecules; 0.11 eV in the final-state part alone). In tests on a few insulators and semiconductors, a line moved by 0.03 eV on average and 0.16 at most with the holes twice as far apart, at the same coverage (21 holes, in PBEsol); by 0.03 eV on average and 0.10 at most with a thicker slab (9 holes, in PBEsol); by 0.01 eV on average and 0.08 at most with a finer k-mesh (15 holes, in PBEsol); by 0.03 eV on average and 0.13 at most with a cutoff of 600 eV and exact projectors (9 holes, in r²SCAN). Between our thin slabs of one compound, the distance of the substrate's own lines from each other varies by up to about 0.4 eV (0.7 in SrTiO₃). No shift of a surface species from a free molecule was checked against measurements, and such a one also has the error of the face's vacuum level. The lines are for this coverage, and include the field of the species in the other cells. In three PBEsol tests outside metals, a quarter of the coverage moved a line by 0.14 to 0.37 eV, or 14 to 27% of the species' change to the vacuum level. A line also depends on its structure: bonds 0.02 Å shorter moved one molecule's Hf 4f by 0.22 eV.", "substrate": {"about": "Its own lines are of a hole on one atom near the clean slab's middle, which is only 5 Å under its outermost atoms, moved by their initial-state shifts to the mean of that element's atoms there.", "binding_energy_eV": {"Si 2p3/2": {"r²SCAN": 108.86, "HSE06": 108.91, "PBEsol": 108.59}, "O 1s": {"r²SCAN": 538.2, "HSE06": 538.17, "PBEsol": 538.16}}, "standard_deviation_of_those_atoms'_levels_in_r²SCAN_eV": {"Si": 0.18, "O": 0.16}, "electronic_permittivity_in_the_slab's_middle_in_r²SCAN": 2.3, "change_of_the_vacuum_level_from_the_clean_face's_in_r²SCAN_eV": 0.57}, "lines": [{"line": "Hf 4f7/2", "atom": "Hf1", "which_is": "Hf in Cl3Hf, bonded to 3 Cl, and to 2 O of the surface", "atoms_like_it_with_itself": 1, "bond_lengths_ang": {"Cl": [2.3, 2.35, 2.4], "surface O": [1.96, 2.21]}, "height_over_the_clean_face's_outermost_heavy_atom_ang": 1.2, "binding_energy_eV": {"r²SCAN": 23.21, "HSE06": 23.23, "PBEsol": 22.79}, "shifts": [{"from": "free HfCl4's Hf bonded to 4 Cl", "eV": {"r²SCAN": -1.06, "HSE06": -1.04, "PBEsol": -1.1}, "initial-state_part_in_r²SCAN_eV": -0.48, "final-state_part_in_r²SCAN_eV": -0.58}], "in_r²SCAN": {"bader_charge_without_and_with_the_hole_e": [2.47, 2.52], "species'_gain_of_bader_electrons_with_the_hole": 0.3, "correction_for_the_hole's_images_already_included_eV": 2.5}}, {"line": "Cl 2p3/2", "atom": "Cl2", "which_is": "Cl in Cl3Hf, bonded to Hf", "atoms_like_it_with_itself": 3, "bond_lengths_ang": {"Hf": [2.3]}, "height_over_the_clean_face's_outermost_heavy_atom_ang": 2.8, "binding_energy_eV": {"r²SCAN": 204.91, "HSE06": 204.94, "PBEsol": 204.91}, "shifts": [{"from": "free HfCl4's Cl bonded to Hf", "eV": {"r²SCAN": -1.22, "HSE06": -1.21, "PBEsol": -1.23}, "initial-state_part_in_r²SCAN_eV": -0.68, "final-state_part_in_r²SCAN_eV": -0.54}], "in_r²SCAN": {"bader_charge_without_and_with_the_hole_e": [-0.58, 0.13], "species'_gain_of_bader_electrons_with_the_hole": 0.15, "range_of_the_like_atoms'_initial-state_shifts_from_this_one_eV": [-0.34, 0.17], "correction_for_the_hole's_images_already_included_eV": 2.59}}, {"line": "O 1s", "atom": "O3", "which_is": "surface O bonded to H and Si, and to Hf of the species", "atoms_like_it_with_itself": 1, "bond_lengths_ang": {"H": [0.98], "Si": [1.67], "species Hf": [2.21]}, "hydrogen_bonds": ["donated to O, 1.99 Å from the H"], "height_over_the_clean_face's_outermost_heavy_atom_ang": -0.8, "binding_energy_eV": {"r²SCAN": 539.58, "HSE06": 539.61, "PBEsol": 539.46}, "shifts": [{"from": "the substrate's own line", "eV": {"r²SCAN": 1.38, "HSE06": 1.44, "PBEsol": 1.3}, "initial-state_part_in_r²SCAN_eV": 1.27, "final-state_part_in_r²SCAN_eV": 0.11}], "in_r²SCAN": {"bader_charge_without_and_with_the_hole_e": [-1.45, -0.93], "correction_for_the_hole's_images_already_included_eV": 2.34}}, {"line": "O 1s", "atom": "O4", "which_is": "surface O bonded to Si, and to Hf of the species", "atoms_like_it_with_itself": 1, "bond_lengths_ang": {"Si": [1.59], "species Hf": [1.96]}, "height_over_the_clean_face's_outermost_heavy_atom_ang": 0.0, "binding_energy_eV": {"r²SCAN": 537.1, "HSE06": 537.1, "PBEsol": 537.16}, "shifts": [{"from": "the substrate's own line", "eV": {"r²SCAN": -1.11, "HSE06": -1.07, "PBEsol": -1.0}, "initial-state_part_in_r²SCAN_eV": -0.63, "final-state_part_in_r²SCAN_eV": -0.48}], "in_r²SCAN": {"bader_charge_without_and_with_the_hole_e": [-1.45, -0.83], "correction_for_the_hole's_images_already_included_eV": 2.39}}], "agreement_of_the_functionals": {"shifts_whose_sign_they_agree_on": 4, "shifts_whose_sign_they_disagree_on": 0, "their_mean_span": "0.08 eV, or 7% of the shifts' mean size"}, "clean_face's_top_atoms'_binding_energies_in_r²SCAN_eV": ["O bonded to H and Si, 0.0 Å deep: 537.80", "O bonded to H and Si, 0.4 Å deep: 538.92", "O bonded to 2 Si, 2.8 Å deep: 538.15"], "structure": {"about": "In Å, with z along the outward normal. The atoms with lines are numbered, and the rest of the species and the slab's nearest atoms follow.", "cell_ang": [[12.048, 0.0, 0.0], [-0.184, 12.041, 0.0], [0.0, 0.0, 23.0]], "atoms": ["Hf1 0.00 0.00 0.00", "Cl2 -1.71 -0.03 1.55", "O3 -0.22 0.96 -1.97", "O4 -0.66 -1.40 -1.21", "Cl 1.86 -1.24 0.72", "Cl 0.96 2.14 0.51", "H -0.54 0.31 -2.63", "Si -0.72 -2.30 -2.52", "Si 0.00 2.45 -2.71", "H 2.88 -2.67 -0.93", "O -0.27 2.03 -4.26", "H 3.05 1.21 -0.70", "O -0.94 -1.25 -3.80", "O -1.06 3.43 -2.06", "O 0.58 -3.27 -2.60", "O -1.96 -3.32 -2.51", "O 1.51 2.97 -2.59", "O 3.23 1.13 -1.65", "O 3.08 -3.34 -1.60", "H -1.06 4.40 -2.18"]}, "run_times": ["the ground state of a slab in VASP, in PBEsol and then r²SCAN and then HSE06, with its answer to a field (104 atoms): 1,019 s on 16 vCPUs (AMD EPYC).", "a core hole of a slab in VASP, in PBEsol and then r²SCAN and then HSE06, 4 runs (104 atoms): 613 to 931 s each on 16 vCPUs (AMD EPYC, Intel Xeon)."]}